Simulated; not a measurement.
{"step": "AlH(CH3)2I* + ScI2* → AlH(CH3)I* + Sc(CH3)I2*", "face": "Al₃Sc(111)", "about": "Part of a network of reactions for the thermal atomic layer deposition of Al3Sc on itself. The slab was cut from the crystal at rev-vdW-DF2's lattice (a = 4.094 Å), and is 7.3 Å thick, with its lowest 50% of atoms held and Al and Sc outermost. In rev-vdW-DF2 it had the lowest surface energy of 9 endings of 5 low-index faces that aren't polar, each in its smallest cell, at chemical potentials midway between those of the film's equilibria with its two neighbouring solids. In rev-vdW-DF2's tests of this slab with Cl, CO and an adatom, a finer k-mesh than the energies' moved an energy of adsorption by up to 0.03 eV (2.3%), a wider cell (where the site was the same) by 0.04 eV (2.8%), and more held layers by 0.11 eV (7.6%), where the percentages are of those energies' mean size.", "method": "Plane-wave PAW DFT in our DFT code. rev-vdW-DF2 made the structures and vibrations, from starts that learned potentials proposed, and r²SCAN+rVV10, optB88-vdW and RPBE are single points on those structures. optB88-vdW is close kin to rev-vdW-DF2, so their agreement shows little, and RPBE has no dispersion, so it binds large fragments too weakly. A star marks what is adsorbed. Each fragment is alone in its cell on a clean face, where a film that grows is crowded and rough. Energies are electronic, with no zero-point energy unless they say so. The slab is Al48Sc16, with its lowest 32 atoms held, in a cell of 1.16 nm² by 25 Å, with a dipole correction. Its k-mesh is 2×2 shifted for structures and 3×3 shifted for energies, which are extrapolated from a Gaussian smearing of 0.2 eV. Each energy had a search for lower electronic states. rev-vdW-DF2's also tested for a magnet, and the other methods have spin only where it found one. Wavenumbers are with the slab held still, so by the reduced mass the stretch of a bond to one of its atoms is too low, by up to about half where that atom is much the lighter. Reactants and products are each at their lowest found, and apart, from runs that aren't among those timed here. Atoms count as bonded within 1.22 times the sum of their covalent radii plus 0.1 Å, and hollows of different stacking aren't told apart.", "search": "The learned potential PET-MAD began 36 scans and 80 guesses with the bonds half made, and refined the lowest. Another learned potential climbed from 32 copies of the lowest tops. DFT tried 2 of the lowest paths, and a lower one may exist. Moves between sites and conformers are taken to be faster than the step. One calculator jumped between all these structures, which is the likely cause of any warning on its trajectory's energy.", "known_errors": ["Against 15 barriers of small molecules on Ru, Rh, Ir and NiAl, derived from measurements (three are those of functionals that match molecular beams, one of them RPBE), the mean absolute error was 0.41 eV (46% of the mean size) in rev-vdW-DF2, 0.50 (55%) in r²SCAN+rVV10, 0.35 (39%) in optB88-vdW and 0.16 (18%) in RPBE. On average rev-vdW-DF2 put the 7 from the gas 0.56 eV (77%) too low, the 5 splittings on the surface 0.29 eV (31%) too low and the 3 recombinations 0.28 eV (22%) too high. In rev-vdW-DF2, 29 differences between them of over 0.2 eV (0.87 on average) were 58% off, and 86% had the right sign. So rev-vdW-DF2 missed our pass mark (0.2 eV and 25%, with differences under 50% off and 85% right in sign). RPBE met it. Trends between faces are barely tested. No measured case had a halogen, a precursor or a large ligand, or was on Mo or a silicide.", "In all 26 whole reactions that were checked against tabulated enthalpies (of metal halides, carbonyls and RuO₄), all four methods put the way from the gaseous precursor to the film too far uphill, by a mean 1.6 to 1.9 eV a molecule (47% to 57% of the mean size). Their spread doesn't show this error, and how it's shared among the steps is unknown.", "A random 162 steps were searched again on PET-MAD alone, about three times as hard and from another seed. In rev-vdW-DF2 its top was over 0.1 eV lower (about 14% of a typical barrier) in 24, and that much higher in 11. Only 10 of the lower ones were converged saddles that lead to the products, and those were at most 0.5 eV lower.", "As a test of the program alone, VASP made r²SCAN+rVV10 single points on the same structures for 1099 steps of smaller fragments without spin. Its barriers differed from our DFT code's by a mean 0.004 eV (0.6% of their mean size), and by at most 0.03."], "outcome": "On the lowest proposed path DFT couldn't converge this step's saddle, so the barrier is only an estimate, which may be too high or too low. The top is no stationary point: DFT relaxed it with its reacting coordinates held where PET-MAD's path was highest, and with springs on any other bond within the adsorbate that was about to part. ", "reaction_energy_eV": {"rev-vdW-DF2": -0.27, "r²SCAN+rVV10": -0.3, "optB88-vdW": -0.21, "RPBE": -0.12, "range": "0.18 eV, 80% of their mean size (0.09 eV without RPBE)", "signs": "agree"}, "in_rev-vdW-DF2": {"apart": {"AlH(CH3)2I*": "Al to 1 Sc; H to 1 Al and 1 Sc; I to 1 Sc", "ScI2*": "Sc to 3 Al; I to 1 Sc (×2)", "AlH(CH3)I*": "Al to 2 Al and 1 Sc; H to 1 Al and 1 Sc; I to 1 Sc", "Sc(CH3)I2*": "Sc to 3 Al and 1 Sc; C to 1 Sc; I to 1 Sc (×2)"}, "at_the_top": {"bonds_to_the_slab_Å": {"Al1–Sc(s)": [2.83], "Al1–Al(s)": [2.85, 2.94], "H10–Sc(s)": [2.02], "I11–Al(s)": [2.94], "I11–Sc(s)": [3.05], "Sc12–Al(s)": [2.86, 2.89, 2.94], "I13–Sc(s)": [3.01], "I14–Sc(s)": [3.03]}, "own_bonds_Å": {"Al1–C2": 2.53, "Al1–C6": 1.96, "Al1–H10": 1.89, "Al1–I11": 3.12, "C2–Sc12": 2.38, "H5–Sc12": 2.23, "Sc12–I13": 2.83, "Sc12–I14": 2.82}, "bader_charge_e": -1.12, "bader_charges_e": {"Al1": 1.43, "C2": -0.66, "C6": -0.72, "I11": -0.65, "Sc12": 1.47, "I13": -0.64, "I14": -0.63}, "work_function_eV": {"clean": 4.43, "with_it": 4.4}, "d_band_centre_of_the_bonded_atoms_when_clean_eV": 1.95, "largest_move_of_a_slab_atom_Å": 0.24, "wavenumbers_cm-1": "242i 65i 20 24 27 37 49 60 71 74 77 92 109 116 131 147 169 199 214 226 260 286 521 545 606 633 649 677 716 887 1109 1165 1277 1316 1387 1397 2810 2934 3003 3009 3036 3102", "structure_Å": "Al1 0.00 0.00 2.19; C2 -1.50 -1.90 2.92; H3 -1.23 -2.09 3.96; H4 -2.36 -1.26 2.71; H5 -1.14 -2.64 2.17; C6 1.03 0.52 3.77; H7 1.74 1.33 3.57; H8 0.37 0.85 4.59; H9 1.59 -0.36 4.11; H10 1.14 -1.20 1.28; I11 -2.43 1.93 2.52; Sc12 -3.28 -3.30 2.16; I13 -5.68 -2.02 2.97; I14 -2.92 -5.97 2.96; Sc(s) -0.24 -1.60 -0.14; Al(s) 1.15 1.08 -0.18; Al(s) -1.64 0.86 -0.09; Sc(s) -3.16 3.35 -0.08; Al(s) -3.18 -1.59 -0.18; Al(s) -1.70 -4.08 -0.20; Al(s) -4.62 -4.10 -0.23; Sc(s) -6.06 -1.65 0.01; Sc(s) -3.15 -6.53 -0.01"}}, "run_times": ["a search for a fragment's poses with the learned potential PET-MAD (75 atoms): 711 s on 16 vCPUs (AMD EPYC).", "a search for a step's saddles with the learned potential PET-MAD (78 atoms): 4,696 s on 16 vCPUs (AMD EPYC).", "rev-vdW-DF2 search for a saddle and its ends in our DFT code, with the learned potential PET-MAD choosing the steps (78 atoms): 1,149 s on 16 vCPUs (AMD EPYC).", "rev-vdW-DF2 relaxation of a slab in our DFT code (64 atoms): 17 s on 16 vCPUs (AMD EPYC).", "rev-vdW-DF2 single point on a slab in our DFT code, with a search for lower electronic states, 3 runs (64 to 78 atoms): 14 to 281 s each on 16 vCPUs (AMD EPYC).", "r²SCAN+rVV10 single point on a slab in our DFT code, with a search for lower electronic states, 2 runs (64 to 78 atoms): 59 to 128 s each on 16 vCPUs (AMD EPYC).", "optB88-vdW single point on a slab in our DFT code, with a search for lower electronic states, 2 runs (64 to 78 atoms): 23 to 55 s each on 16 vCPUs (AMD EPYC).", "RPBE single point on a slab in our DFT code, with a search for lower electronic states, 2 runs (64 to 78 atoms): 12 to 32 s each on 16 vCPUs (AMD EPYC).", "searches for saddles and their ends with a learned potential, and not DFT (78 atoms): 29 s on one shared H100.", "rev-vdW-DF2 force constants of an adsorbate by finite differences in our DFT code, 3 runs (78 atoms): 295 to 466 s each on 16 vCPUs (AMD EPYC)."]}